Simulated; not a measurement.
{"formula": "Ca5Mg2Ni2", "space_group": "Cmce", "property": "relaxed structure and formation energy", "method": {"name": "r²SCAN", "program": "dft", "known_error": "On alloys and other crystals with few anions or none in our tests, it missed measured formation enthalpies by 0.05 eV per atom and volumes by 1.5% on average. Its competing phases and elements may have used any of our builds. Put on one zero, their energies agreed within 0.13 meV per atom in nine of ten, but about one magnetic run in fifty ended in another state."}, "notes": ["A learned potential took the relaxation's first steps, and DFT finished it. No distortion of lower symmetry was looked for, except any that an order of spins or orbitals brings, so the crystal may be unstable against one.", "The hull is built from a list of measured and predicted phases of these elements, in the same method. Most of those were relaxed by a learned potential and then loosely by DFT, which in a few left the potential's cell as it was.", "In our tests the cohesive energies of 22 transition metals missed by 0.4 eV per atom on average, and a compound carries its elements' errors in proportion.", "The states at the Fermi level are averaged over about 0.1 eV.", "A label such as Ca1 counts that element's sites, in the structure's order.", "The formation energy is relative to fcc Ca, hcp Mg and ferromagnetic fcc Ni.", "Our list of phases has no other structure of this formula, so none was compared."], "values": {"formation_energy_eV_per_atom": 0.005, "energy_above_hull_meV_per_atom": 106, "cohesive_energy_eV_per_atom": 2.57, "band_gap_eV": 0.0, "states_at_fermi_level_per_eV_per_atom": 0.56, "unenhanced_sommerfeld_coefficient_mJ_per_K2_per_mol_of_atoms": 1.32, "density_g_per_cm3": 2.39, "volume_Å3_per_atom": 28.23, "magnetic_order": "none", "dimensions_of_bonding": 3, "is_polar": false, "nearest_neighbours_Å": {"Ni–Ni": 2.26, "Ca–Ni": 3.0, "Ca–Mg": 3.46}, "neighbours": {"Ca1": "4 Ni (2 at 3.03 and 2 at 3.04 Å) and 8 Ca (4 at 3.41 and 4 at 3.42 Å) [distorted cuboctahedron]", "Ca2": "3 Ni (1 at 3.00, 1 at 3.02 and 1 at 3.04 Å), 7 Ca at 3.41 to 3.89 Å and 3 Mg (1 at 3.46, 1 at 3.48 and 1 at 3.49 Å)", "Mg": "6 Ca (2 at 3.46, 2 at 3.48 and 2 at 3.49 Å)", "Ni": "1 Ni at 2.26 Å and 8 Ca at 3.00 to 3.04 Å"}, "shortest_distances_of_other_pairs_Å": {"Mg–Mg": 3.79}, "lowest_mixture_of_other_formulas": [{"formula": "Ca3Ni2", "space_group": "C2/m", "share_of_atoms": 0.556, "formation_energy_eV_per_atom": -0.102, "structure_is_from": "our own calculations"}, {"formula": "CaMg2", "space_group": "P6_3/mmc", "share_of_atoms": 0.333, "formation_energy_eV_per_atom": -0.131, "structure_is_from": "the Materials Project"}, {"formula": "Ca", "share_of_atoms": 0.111}], "energy_above_that_mixture_meV_per_atom": 106}, "structure": {"cell": {"a": 18.265, "b": 7.433, "c": 7.487}, "sites": [["Ca", "4a", 0, 0, 0], ["Ca", "16g", 0.1118, 0.1794, 0.3203], ["Mg", "8d", 0.2298, 0, 0], ["Ni", "8f", 0, 0.1066, 0.608]], "relaxed_in": "r²SCAN", "before_relaxation": {"source": "a calculated one from the Alexandria database", "space_group": "Cmce", "cell": {"a": 18.059, "b": 7.48, "c": 7.535}, "sites": [["Ca", "4a", 0, 0, 0], ["Ca", "16g", 0.1131, 0.1784, 0.3208], ["Mg", "8d", 0.2298, 0, 0], ["Ni", "8f", 0, 0.1096, 0.6102]]}}, "notes_on_the_results": {"notes": ["No lower state came from starting with parallel or opposed spins."]}, "run_times": {"relaxation_and_ground_state": ["The learned potential PET-OMat, first guess at the structure, which DFT may not use (18 atoms): 13 s on 4 vCPUs (AMD EPYC).", "r²SCAN single point, 3 runs (18 atoms): from 30 s (100 k-points, light settings) to 66 s (3×3×3 k-mesh, spin-polarised) on 4 vCPUs (Intel Xeon), summing to 2.1 min.", "r²SCAN single point, 9 runs: from 13 s (18 atoms, 200 k-points) to 79 s (36 atoms, 50 k-points, spin-polarised, light settings) on 16 vCPUs, summing to 4.3 min.", "r²SCAN relaxation (18 atoms, 72 k-points, 5 steps): 25 s on 16 vCPUs (Intel Xeon).", "r²SCAN single point with band energies (18 atoms, 120 k-points, bands at 96 k-points): 45 s on 16 vCPUs (Intel Xeon).", "Together these used 97 vCPU-minutes."]}}